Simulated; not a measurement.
{"material": "amorphous Ge₂₅As₂₄Te₅₁", "nominal_atomic_percent": {"As": 24.0, "Ge": 25.0, "Te": 51.0}, "how_its_cells_were_made": "A learned potential (a NEP) cooled 6 melts of about 100 atoms (starting temperature 1200 K) at 0.7 K/ps, under 0.3 GPa, and another, PET-MAD, annealed them. VASP, in r²SCAN+rVV10 without spin, then relaxed each glass's atoms and volume at 0 K. The melts were cooled under a load, which was chosen to bring six trial glasses near their measured densities. So fast a quench leaves more disorder than a real glass has, and the composition may really crystallise or unmix.", "cell": "Number 6 of 6. One cell's values scatter about the glass's.", "atoms_in_the_cell": {"As": 24, "Ge": 25, "Te": 51}, "structure": {"method": "A learned potential's quench, last relaxed in r²SCAN+rVV10 by our DFT code.", "cubic_cell_side_angstrom": 14.743, "positions_angstrom": {"As": [[9.8, 7.12, 4.05], [11.95, 5.91, 1.57], [1.84, 6.39, 2.94], [10.34, 13.66, 2.73], [8.31, 4.19, 5.99], [13.07, 1.38, 2.28], [5.13, 6.56, 7.49], [10.49, 5.27, 5.57], [3.01, 0.13, 1.28], [6.15, 5.06, 9.29], [0.37, 7.47, 14.52], [13.37, 2.91, 13.01], [8.13, 14.12, 10.76], [0.53, 11.11, 7.49], [4.39, 1.27, 12.35], [2.19, 5.98, 0.54], [13.44, 5.66, 14.3], [10.88, 3.58, 3.8], [12.23, 12.17, 2.06], [0.83, 3.22, 11.78], [8.15, 14.56, 5.36], [5.15, 14.16, 13.9], [7.87, 12.73, 8.68], [12.63, 8.64, 9.8]], "Ge": [[10.75, 8.59, 8.04], [2.53, 8.75, 3.33], [8.77, 13.4, 0.8], [3.94, 1.02, 4.87], [3.92, 5.34, 3.76], [12.17, 1.7, 8.92], [1.81, 1.71, 3.0], [9.44, 11.62, 3.91], [14.01, 13.82, 2.55], [2.61, 9.69, 7.41], [12.1, 4.35, 11.43], [5.56, 6.23, 13.16], [12.46, 12.5, 14.37], [1.74, 1.03, 6.68], [1.34, 1.21, 10.35], [13.22, 10.74, 10.87], [9.03, 4.33, 14.02], [7.55, 7.0, 9.9], [6.95, 6.27, 5.83], [13.58, 1.48, 4.73], [9.72, 1.08, 12.8], [3.84, 7.65, 14.41], [4.83, 0.07, 8.81], [11.85, 8.43, 4.45], [14.3, 8.84, 8.05]], "Te": [[0.52, 3.27, 5.61], [11.45, 10.82, 5.45], [0.07, 3.13, 1.51], [10.42, 2.45, 0.4], [2.95, 9.14, 12.46], [0.91, 11.33, 10.11], [8.96, 9.84, 2.06], [14.35, 14.22, 13.69], [6.77, 9.15, 8.66], [2.28, 2.19, 13.78], [6.32, 12.63, 11.97], [7.02, 11.51, 1.14], [4.13, 9.15, 5.37], [3.04, 13.15, 7.0], [14.41, 0.16, 8.62], [11.27, 1.88, 5.84], [11.53, 12.47, 9.97], [2.99, 14.07, 11.2], [10.11, 12.85, 13.36], [4.24, 9.49, 1.46], [4.5, 13.79, 3.17], [0.96, 7.33, 11.93], [7.26, 0.73, 0.17], [9.74, 14.06, 7.43], [8.32, 3.33, 3.47], [6.15, 1.23, 6.37], [13.27, 4.16, 9.12], [4.24, 2.94, 2.69], [7.2, 12.12, 5.19], [0.49, 10.24, 3.78], [12.34, 0.84, 11.68], [4.27, 11.28, 8.68], [6.13, 6.6, 3.37], [7.56, 7.68, 12.42], [13.26, 8.25, 2.28], [1.23, 12.9, 1.02], [12.12, 6.81, 12.31], [9.22, 10.65, 9.66], [13.27, 10.22, 13.43], [3.74, 4.65, 6.26], [1.71, 7.45, 8.5], [14.33, 13.74, 5.12], [3.16, 2.29, 8.7], [6.93, 1.55, 10.1], [9.47, 3.71, 11.42], [9.82, 6.63, 0.26], [4.22, 5.46, 11.01], [9.89, 6.26, 9.08], [12.87, 7.2, 6.53], [6.44, 4.09, 14.42], [8.47, 8.44, 5.94]]}}, "density": {"method": "The volume that VASP's r²SCAN+rVV10 gave after the learned potential's quench.", "known_error": "It was about 4% under the measured density in 32 chalcogenide glasses and films.", "g_per_cm3": 5.24}, "thermal_conductivity": {"method": "Calculated by the harmonic theory of Allen and Feldman, in r²SCAN+rVV10 without spin, by our plane-wave PAW DFT code. That relaxed the cell's atoms again at its volume, to 0.003 eV/Å, and found its force constants by perturbation theory, at 300 eV and Γ. They were interpolated to 4×4×4 wavevectors. The long-ranged forces of the Born charges are left out in this cell, where the filled and empty levels at that k-point, which may be a defect's, lie within 0.5 eV, and the levels there are smeared by 0.05 eV. A mode's diffusivity sums its couplings to the others by the heat flux, and we gave that sum's delta function a Gaussian's standard deviation of 0.32 meV, which is four spacings of the lower half of the modes. The modes have Bose–Einstein statistics, and the structure is frozen at every temperature. Anharmonicity, the long free paths of sound waves, any electrons' heat and a film's interfaces are left out.", "known_error": "It usually reads low, and it failed its check on changes. For about 35 chalcogenide glasses and films at room temperature, it gave a median of about 0.75 of the measured value, and 0.6 to 1.15 for eight in ten. Most bulk selenides read about 0.7, as did Ge₂Sb₂Te₅, the best-measured film, while one laboratory's films and two Te-rich glasses mostly read high. It followed the changes among bulk Ge–Ga–Se glasses, but among like tellurides it did worse than assuming none. Other temperatures are unchecked, and many such glasses soften or crystallise below 600 K.", "at_300_k_w_per_m_k": 0.143, "along_x_y_and_z_at_300_k_w_per_m_k": [0.169, 0.109, 0.151], "by_temperature_w_per_m_k": {"100 K": 0.133, "150 K": 0.139, "200 K": 0.141, "250 K": 0.142, "300 K": 0.143, "400 K": 0.144, "500 K": 0.144, "600 K": 0.144}}, "run_times": ["r²SCAN+rVV10 relaxation, perturbation theory and Allen–Feldman sums in our DFT code (100 atoms): 962 s on 16 vCPUs (AMD EPYC)."]}